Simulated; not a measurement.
{"formula": "Ta4GeB2As", "space_group": "P-6m2", "property": "optical response and colour of a metal", "method": {"name": "r²SCAN", "program": "dft", "known_error": "In our tests on 21 metals, its reflectance near 633 nm missed the measured one by 4 percentage points in the median, but by 19 to 28 in copper, TiN and AuAl₂, and in an earlier test by 38 in VN."}, "notes": ["The spectrum is that of independent particles, without local fields or spin–orbit coupling. The free electrons' damping isn't calculated, but taken as 0.1 eV. The transitions between bands are smeared by 0.1 eV, and their lifetimes, which would smooth peaks and dips, are left out.", "A reflectance is a flat surface's at normal incidence, and the colour is that of its mirror reflection in daylight. They and ε are means over polarisations. The film is free-standing and has that mean ε, and the sunlight is AM1.5G. The sphere is far smaller than the wavelength, and a value for a range is a mean over photon energy. The dip is the lowest clear local minimum from 390 to 750 nm, and its place is only rough.", "The lowest plasmon is taken as the first energy at which ε₁ rises through zero with an ε₂ under 2, or under 5 if that zero is sharp. The strongest peak of energy loss can lie far higher. Over 8 eV ε₁ often grazes zero, so the plasmon can be many eV wide, and another zero could have counted. Its energy hasn't been tested against measurement."], "values": {"unscreened_plasma_energy_of_free_electrons_eV": 3.74, "least_unscreened_plasma_energy_over_polarisations_eV": 3.0, "polarisation_of_plasmon_and_onset": "along c", "lowest_plasmon_eV": 21.21, "interband_onset_eV": null, "reflectance_percent": {"450 nm": 44, "550 nm": 48, "633 nm": 52, "650 nm": 53}, "permittivity_at_633_nm": {"ε1": 4.8, "ε2": 20}, "dip_in_reflectance": {"wavelength_nm": 410, "reflectance_percent": 42}, "interband_ε2": {"0.5 eV": 28, "0.75 eV": 27, "1 eV": 29, "1.25 eV": 32, "1.5 eV": 24, "2 eV": 19, "3 eV": 13, "5 eV": 14}, "colour_CIELAB": {"L*": 75, "a*": 3, "b*": 5, "C*": 6}, "sunlight_absorbed_by_an_opaque_piece_percent": 47, "daylight_through_a_10_nm_film_percent": 26, "width_of_hyperbolic_range_eV": 0.0, "absorption_of_a_small_sphere_in_water_um2_per_um3": {"400 to 700 nm": 13, "700 to 1350 nm": 4.4}, "mean_interband_ε2_from_800_to_2500_nm": 28}, "structure": {"cell": {"a": 3.327, "c": 12.257}, "sites": [["Ta", "2g", 0, 0, 0.3525], ["Ta", "2h", "1/3", "2/3", 0.1559], ["Ge", "1a", 0, 0, 0], ["B", "2i", "2/3", "1/3", 0.2532], ["As", "1d", "1/3", "2/3", 0.5]], "relaxed_in": "r²SCAN", "starting_structure": "a calculated one from the Open Quantum Materials Database"}, "ground_state": {"method": "r²SCAN", "program": "dft", "energy_above_hull_meV_per_atom": 41, "magnetic_order": "none"}, "notes_on_the_results": {"notes": ["The free electrons' plasma energy is 3.74 eV (3.0 across c and 4.9 along c). The plasmon is given for light polarised along c, where the crystal conducts best. That polarisation's ε₁ first rises through zero at 0.80 eV, but with an ε₂ of 26 that is too damped to count as a plasmon. The lowest zero that is sharp, or has little loss, is the plasmon at 21.21 eV.", "Up to 8 eV, the mean ε₂ of the transitions between bands has a local peak of 33 at 1.2 eV. For light polarised along c, the ε₂ of the transitions between bands is already over 1 at 0.3 eV, the lowest energy that is looked at, so no onset is given. A clear window, in which it stays under 1 just above the plasmon, is looked for only where the plasmon lies under 5 eV.", "At 633 nm, by axis, ε is 9.7 + 21i across c and −5.2 + 17i along c. Depending on the polarisation, it reflects 50% across c and 58% along c, a contrast of 8 points.", "The absorption of a small sphere of it in water has no strong, clear peak between 0.5 and 5 eV, but rises to 34 μm² per μm³ by 5 eV. The sphere's plasmon needs ε₁ near −3.5 and a small ε₂.", "From 1.28 eV to 2.29 eV, ε₁ is negative for one polarisation and positive for another, and that is the widest of several such stretches. But to count as hyperbolic it has to be larger in size than ε₂ in both, and no such range is 0.05 eV wide. Within that stretch it comes nearest at 1.68 eV, where ε is 11 + 20i across c and −9.8 + 25i along c."]}, "run_times": {"this_property": ["r²SCAN single point with independent-particle optics (8 atoms, 676 k-points, 102 bands, k·p interpolation between the k-points): 75 s on 4 vCPUs (AMD EPYC)."]}}